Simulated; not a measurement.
{"formula": "MnRuPtZn", "space_group": "F-43m", "property": "Bader charges", "method": {"name": "r²SCAN, with Bader's analysis of the density", "program": "our DFT code", "known_error": "In our tests on over 100 crystals, our DFT code's and VASP's mean charges of an element differed by 0.01 e in the median, and by about 0.3 e at most, in perchlorates, where our DFT code's match a calculation with all the electrons."}, "notes": ["A Bader charge is not an oxidation state: in a salt it's usually smaller, and in an alloy it also counts how the atoms share the space.", "Our own script averages the atoms' charges, and gives any maximum of the density on a bond between two like atoms of a non-metal or metalloid to those atoms.", "Electrons between the atoms, as in an electride, count as an atom's unless the density has a maximum there.", "The values leave out spin–orbit coupling.", "The remaining notes are on the crystal's structure and ground state.", "r²SCAN can give a metal moments that are too large, or that the real one lacks, and can choose the wrong order."], "values": {"mean_charges_e": {"Mn": 0.9, "Ru": -0.33, "Pt": -1.05, "Zn": 0.47}, "mean_basin_volumes_Å3": {"Mn": 9.8, "Ru": 16.2, "Pt": 18.9, "Zn": 10.3}}, "structure": {"cell": {"a": 6.042}, "sites": [["Mn", "4a", 0, 0, 0], ["Ru", "4c", 0.25, 0.25, 0.25], ["Pt", "4d", 0.75, 0.75, 0.75], ["Zn", "4b", 0.5, 0.5, 0.5]], "relaxed_in": "r²SCAN", "starting_structure": "a calculated one from the Alexandria database"}, "ground_state": {"method": "r²SCAN", "program": "our DFT code", "energy_above_hull_meV_per_atom": 81, "magnetic_order": "antiferromagnetic"}, "run_times": {"this_property": ["Our DFT code, r²SCAN single point with Bader charges (8 atoms, 864 k-points, spin-polarised): 2.1 min on 4 vCPUs (Intel Xeon)."]}}